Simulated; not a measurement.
{"formula": "Zr6Zn23Si", "space_group": "Fm-3m", "property": "optical response and colour of a metal", "method": {"name": "r²SCAN", "program": "dft", "known_error": "In our tests on 21 metals, its reflectance near 633 nm missed the measured one by 4 percentage points in the median, but by 19 to 28 in copper, TiN and AuAl₂, and in an earlier test by 38 in VN."}, "notes": ["The spectrum is that of independent particles, without local fields or spin–orbit coupling. The free electrons' damping isn't calculated, but taken as 0.1 eV. The transitions between bands are smeared by 0.1 eV, and their lifetimes, which would smooth peaks and dips, are left out.", "A reflectance is a flat surface's at normal incidence, and the colour is that of its mirror reflection in daylight. They and ε are means over polarisations. The film is free-standing and has that mean ε, and the sunlight is AM1.5G. The sphere is far smaller than the wavelength, and a value for a range is a mean over photon energy. The dip is the lowest clear local minimum from 390 to 750 nm, and its place is only rough.", "The lowest plasmon is taken as the first energy at which ε₁ rises through zero with an ε₂ under 2, or under 5 if that zero is sharp. The strongest peak of energy loss can lie far higher. Over 8 eV ε₁ often grazes zero, so the plasmon can be many eV wide, and another zero could have counted. Its energy hasn't been tested against measurement."], "values": {"unscreened_plasma_energy_of_free_electrons_eV": 2.07, "lowest_plasmon_eV": 14.83, "interband_onset_eV": null, "reflectance_percent": {"450 nm": 52, "550 nm": 52, "633 nm": 54, "650 nm": 54}, "permittivity_at_633_nm": {"ε1": 4.6, "ε2": 24}, "dip_in_reflectance": {"wavelength_nm": 400, "reflectance_percent": 51}, "interband_ε2": {"0.5 eV": 70, "0.75 eV": 54, "1 eV": 47, "1.25 eV": 31, "1.5 eV": 28, "2 eV": 24, "3 eV": 19, "5 eV": 9.7}, "colour_CIELAB": {"L*": 78, "a*": 1, "b*": 1, "C*": 1}, "sunlight_absorbed_by_an_opaque_piece_percent": 43, "daylight_through_a_10_nm_film_percent": 20, "absorption_of_a_small_sphere_in_water_um2_per_um3": {"400 to 700 nm": 11, "700 to 1350 nm": 4.5}, "mean_interband_ε2_from_800_to_2500_nm": 45}, "structure": {"cell": {"a": 12.271}, "sites": [["Zr", "24e", 0.2885, 0, 0], ["Zn", "4a", 0, 0, 0], ["Zn", "24d", 0, 0.25, 0.25], ["Zn", "32f", 0.1238, 0.1238, 0.1238], ["Zn", "32f", 0.3341, 0.3341, 0.3341], ["Si", "4b", 0.5, 0.5, 0.5]], "relaxed_in": "r²SCAN", "starting_structure": "a calculated one from the Materials Project"}, "ground_state": {"method": "r²SCAN", "program": "dft", "energy_above_hull_meV_per_atom": 0, "magnetic_order": "none"}, "notes_on_the_results": {"notes": ["The mean ε₁ first rises through zero at 0.29 eV, but with an ε₂ of 83 that is too damped to count as a plasmon. The lowest zero that is sharp, or has little loss, is the plasmon at 14.83 eV.", "The mean ε₂ of the transitions between bands is already over 1 at 0.3 eV, the lowest energy that is looked at, so no onset is given. A clear window, in which it stays under 1 just above the plasmon, is looked for only where the plasmon lies under 5 eV.", "The absorption of a small sphere of it in water has no strong, clear peak between 0.5 and 5 eV, but rises to 54 μm² per μm³ by 5 eV. The sphere's plasmon needs ε₁ near −3.5 and a small ε₂."]}, "run_times": {"this_property": ["r²SCAN single point with independent-particle optics (30 atoms, 5×5×5 k-mesh, 345 bands, k·p interpolation between the k-points): 3.7 min on 4 vCPUs (Intel Xeon)."]}}